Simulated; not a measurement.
{"subject": "Segregation of Ti in place of Al to the Σ3 (112)[1-10] symmetric tilt boundary of NiAl (CsCl type)", "series": ["Guests in place of Al at the Σ3 (112)[1-10] symmetric tilt boundary of NiAl (CsCl type), in which the guest changes", "Ti in place of Al at the grain boundaries of NiAl (CsCl type), in which the boundary changes"], "method": "Plane-wave PAW r²SCAN, at a cutoff of 480 eV, with no spin–orbit coupling, zero-point energy or entropy. The periodic cell has 176 sites and one guest for every 0.80 nm² of the boundary, 9.5 Å from its images. Its size is fixed, and its second boundary, whose atoms are held, is 13.0 Å away. The learned potential PET-MAD proposed forms at the boundary from 33 starts. r²SCAN relaxed 4 of those forms, mostly the likeliest to be lowest. The perfect crystal, in a cell of 128 sites, was searched likewise. Throughout, the perfect crystal included, the guest replaces one Al atom. It may prefer another sort of site, which isn't compared here. A guest beside a vacancy wasn't tried, and a large one may lie lower there. Relaxations ran to 0.015 eV/Å, looser than the program's default, on 5 k-points with a Gaussian smearing of 0.25 eV. Each energy is a single point on 29 k-points, at a smearing of 0.15 eV, with a search for lower electronic states, extrapolated to no smearing. In those the program solves a few k-points and interpolates to the rest, which isn't its default, and the search's trials take a coarser mesh. The other cells' meshes are about as dense. The other methods are such single points on r²SCAN's lowest structures, scaled to their own volume of NiAl: PBEsol (360 eV, lengths × 0.9993) and RPBE (360 eV, lengths × 1.0186). Neighbours are an element's atoms up to 1.25 times as far as its nearest. A Bader charge is left out where the program warned that the basins are ill-defined. A segregation energy is a form's energy less that of the guest's lowest form in the perfect crystal, so a negative one means that the boundary binds it. Whether the guest would dissolve or precipitate isn't tested.", "known_errors": "In our tests on 6 cases in conducting compounds, twice the area moved the lowest segregation energy by 0.03 eV on average (3% of the mean size, and at most 0.05 eV), and the change in the work of separation by 0.02 eV on average (2% of the mean size, and at most 0.03 eV). Harder searches on other potentials found a form over 0.05 eV lower, in the bulk or at the boundary, in 1 of 20 random cases, and on the faces in 1 of 20. The wider cells were of NiAl, RuAl and TiN, the searches were in those, ZrN and TaN, and neither had a silicide or an antisite.", "lab_check": "Too few measurements could be compared to pass or fail our segregation energies in conducting compounds. Against the only one, a loosely measured free energy in NiAl, r²SCAN bound the guest too strongly, by 438% of the measured size.", "clean_boundary": {"method": "r²SCAN", "crystal": "CsCl type", "sigma": 3, "disorientation_deg": 60.0, "energy_J_m2": 0.427, "excess_volume_A": 0.12, "work_of_separation_J_m2": 3.9, "roomiest_hole_radius_A": 1.81, "roomiest_hole_radius_in_the_bulk_A": 1.6, "repeat_in_coincidence_cells": 1, "found_by": "A search of 1,011 trials on interatomic potentials, ranked by the learned PET-MAD, varied the grains' slide, the boundary's number of atoms and its repeat, at the crystal's composition. r²SCAN relaxed the lowest candidates, and this is the lowest of those that ended soundly, or the simplest that ties with it."}, "in_the_perfect_crystal": [{"form": "in place of Al", "r²SCAN": {"site_without_the_guest": {"neighbours": "8 Ni at a mean 2.48 Å and 6 Al at a mean 2.86 Å", "Voronoi_volume_A3": 11.7}, "guest_to_neighbours_A": {"Ni": [2.49, 2.49, 2.49, 2.49, 2.49, 2.49, 2.49, 2.49], "Al": [2.88, 2.88, 2.88, 2.88, 2.88, 2.88]}, "guest_Voronoi_volume_A3": 11.9, "largest_move_of_the_host_A": 0.02, "guest_Bader_charge_e": 1.41}}], "at_the_boundary": [{"form": "in place of Al, 2.4 Å from the plane (the tightest site)", "such_places_per_nm2": 9.96, "r²SCAN": {"site_without_the_guest": {"neighbours": "8 Ni at a mean 2.48 Å and 6 Al at a mean 2.86 Å", "Voronoi_volume_A3": 11.7}, "guest_to_neighbours_A": {"Ni": [2.44, 2.44, 2.48, 2.5, 2.51, 2.51, 2.51, 2.51], "Al": [2.85, 2.85, 2.89, 2.89, 2.9, 2.9]}, "guest_Voronoi_volume_A3": 11.9, "largest_move_of_the_host_A": 0.04, "segregation_energy_eV": -0.06}}, {"form": "in place of Al, 1.3 Å from the plane", "such_places_per_nm2": 9.96, "r²SCAN": {"site_without_the_guest": {"neighbours": "7 Ni at a mean 2.48 Å and 6 Al at a mean 2.82 Å", "Voronoi_volume_A3": 12.1}, "guest_to_neighbours_A": {"Ni": [2.46, 2.47, 2.47, 2.47, 2.52, 2.54, 2.54], "Al": [2.61, 2.87, 2.87, 2.9, 2.9, 2.9]}, "guest_Voronoi_volume_A3": 12.4, "largest_move_of_the_host_A": 0.1, "guest_Bader_charge_e": 1.33, "segregation_energy_eV": -0.01}}, {"form": "in place of Al, 3.6 Å from the plane", "such_places_per_nm2": 9.96, "r²SCAN": {"site_without_the_guest": {"neighbours": "8 Ni at a mean 2.48 Å and 6 Al at a mean 2.86 Å", "Voronoi_volume_A3": 11.7}, "guest_to_neighbours_A": {"Ni": [2.45, 2.47, 2.48, 2.48, 2.48, 2.5, 2.5, 2.5], "Al": [2.83, 2.88, 2.88, 2.88, 2.88, 2.89]}, "guest_Voronoi_volume_A3": 11.8, "largest_move_of_the_host_A": 0.04, "segregation_energy_eV": -0.01}}, {"form": "in place of Al, on the plane (the roomiest site)", "such_places_per_nm2": 4.98, "r²SCAN": {"site_without_the_guest": {"neighbours": "8 Ni at a mean 2.51 Å and 6 Al at a mean 2.91 Å", "Voronoi_volume_A3": 12.3}, "guest_to_neighbours_A": {"Ni": [2.48, 2.48, 2.51, 2.52, 2.53, 2.53, 2.53, 2.53], "Al": [2.92, 2.92, 2.92, 2.92, 2.93, 2.93]}, "guest_Voronoi_volume_A3": 12.4, "largest_move_of_the_host_A": 0.04, "guest_Bader_charge_e": 1.42, "segregation_energy_eV": 0.05}}], "lowest_form": {"segregation_energy_eV": {"r²SCAN": -0.06, "PBEsol": -0.05, "RPBE": -0.05}, "agreement": "In r²SCAN the boundary binds the guest. In PBEsol and RPBE the value is within 0.05 eV of zero. They span 0.01 eV, or 17% of the largest."}, "cohesion": {"method": "The cell is parted at a weak cut, though not the weakest, by 13 Å of vacuum, with a dipole correction, and relaxed. The change in the work of separation is the guest's energy on the faces less that in its lowest form at the boundary (Rice and Wang's measure), so a positive one strengthens it and a negative one embrittles it. This is ideal brittle parting, with no plasticity, and it matters only as far as the guest gathers there. r²SCAN relaxed 3 of the potential's forms on the faces.", "lab_check": "Too few measurements could be compared to pass or fail our changes to cohesion in conducting compounds. r²SCAN had the right sign for 0 of 2 guests that mechanical tests find to strengthen NiAl's boundaries, or for 2 of 2 with the guest left where the cut finds it. No other compound was checked.", "with_the_guest_in_its_lowest_form_on_or_just_under_either_face": {"form": "in place of Al, 0.9 Å beneath the outermost plane of a face that ends in Al and Ni, though open to the vacuum", "r²SCAN": {"site_without_the_guest": {"neighbours": "7 Ni at a mean 2.48 Å and 5 Al at a mean 2.88 Å"}, "guest_to_neighbours_A": {"Ni": [2.39, 2.39, 2.47, 2.52, 2.61, 2.61, 2.61], "Al": [2.8, 2.8, 2.97, 2.97, 3.05]}, "largest_move_of_the_host_A": 0.07, "guest_Bader_charge_e": 1.37, "change_in_work_function_eV": 0.09, "segregation_energy_eV": -0.15}, "change_in_work_of_separation_eV_per_guest": {"r²SCAN": -0.09, "PBEsol": -0.05, "RPBE": -0.04}, "at_this_coverage": {"r²SCAN": {"J_m2": -0.02, "percent_of_the_clean_work": -0.5}}, "agreement": "In r²SCAN it lowers the work of this parting, which may not be the easiest. In PBEsol and RPBE the value is within 0.05 eV of zero. They span 0.05 eV, or 56% of the largest."}, "with_the_guest_left_where_that_cut_finds_it": "the same form"}, "structure": {"about": "The lowest form at the boundary, relaxed in r²SCAN, in Å, from the guest outwards. The boundary is normal to z.", "cell": [[8.1, 4.96, 0.0], [-8.1, 4.96, 0.0], [0.0, 0.0, 25.951]], "atoms": "Ti 0.00 0.00 0.00; Ni 2.03 -0.79 1.10; Ni -2.03 -0.79 1.10; Ni 0.00 -2.48 0.00; Ni 0.00 2.50 0.01; Ni 0.00 -0.82 -2.37; Ni 0.00 0.82 2.37; Ni -2.03 0.82 -1.22; Ni 2.03 0.82 -1.22; Al 2.04 1.68 1.06; Al -2.04 1.68 1.06; Al -2.04 -1.65 -1.22; Al 2.04 -1.65 -1.22; Al 0.00 -1.68 2.37; Al 0.00 1.66 -2.38; Al 2.03 -3.29 1.05; Al -2.03 -3.29 1.05; Al 4.05 0.01 -0.03; Al -4.05 0.01 -0.03; Al 0.00 3.30 2.36; Al -2.02 3.31 -1.21; Al 2.02 3.31 -1.21; Al 0.00 -3.30 -2.38; Al -2.02 0.00 -3.56; Al 2.02 0.00 -3.56; Ni 2.02 -0.80 3.61; Ni -2.02 -0.80 3.61; Al 2.03 1.64 3.67; Al -2.03 1.64 3.67; Ni 4.05 -2.46 0.00; Ni -4.05 -2.46 0.00; Al 0.00 -0.02 4.75; Ni 4.06 0.81 2.36; Ni 2.03 2.47 -3.54; Ni -4.06 0.81 2.36; Ni -2.03 2.47 -3.54; Ni 0.00 -4.16 2.36; Ni 0.00 4.14 -2.39; Ni 2.03 -2.49 -3.54; Ni -2.03 -2.49 -3.54; Ni 4.06 -0.83 -2.39; Ni -4.06 -0.83 -2.39; Ni 0.00 0.85 -4.74; Al 0.00 -4.96 -0.03; Al -4.06 1.66 -2.38; Al 4.06 1.66 -2.38; Al 4.06 -1.67 2.37; Al -4.06 -1.67 2.37; Al 0.00 -1.64 -4.71; Ni 0.00 2.48 4.71; Ni 0.00 -2.49 4.71; Al 2.02 -3.32 3.66; Al -2.03 -3.32 3.66; Al 0.00 3.32 -4.71; Ni -6.07 -0.77 1.10; Ni 6.07 -0.77 1.10; Al 4.05 -0.02 4.74; Al -4.05 -0.02 4.74; Ni 6.07 0.81 -1.23; Ni -6.08 0.81 -1.23; Ni 0.00 -4.11 -4.74; Ni 2.03 -0.82 -5.89; Ni -2.03 -0.82 -5.89; Ni 4.05 0.84 -4.74; Ni -4.05 0.84 -4.74; Ni 2.02 0.79 5.94; Ni -2.03 0.79 5.94; Al 4.05 -1.64 -4.71; Al -4.05 -1.64 -4.72; Al -2.02 1.66 -5.90; Al 2.02 1.66 -5.90; Al 2.02 -1.67 5.92; Al -2.02 -1.67 5.92; Ni 4.05 2.47 4.72; Ni -4.05 2.47 4.72; Al 0.00 4.95 4.74; Al 6.08 0.00 -3.56; Al -6.08 0.00 -3.56; Al 2.03 -3.30 -5.90; Al -2.03 -3.30 -5.90; Al 0.00 0.00 -7.06; Al 2.03 3.29 5.92; Al -2.03 3.29 5.92; Ni 6.08 -0.81 3.62; Ni -6.08 -0.81 3.62; Ni 0.00 -0.85 7.09; Al 0.00 1.64 7.09; Ni 0.00 -2.47 -7.04; Ni 0.00 2.49 -7.04; Al 0.00 -3.32 7.08; Al 4.05 0.00 -7.06; Al -4.05 0.00 -7.06; Ni 0.00 4.11 7.09; Ni -4.05 -0.85 7.09; Ni 4.05 -0.85 7.09; Al 4.05 1.63 7.09; Al -4.05 1.63 7.09; Ni -4.05 -2.47 -7.04; Ni 4.05 -2.47 -7.04; Ni 6.07 -0.82 -5.89; Ni -6.08 -0.82 -5.89; Al 2.02 -0.02 8.27; Al -2.03 -0.02 8.27; Ni 6.07 0.80 5.94; Ni -6.07 0.80 5.94; Ni 2.03 0.81 -8.27; Ni -2.03 0.81 -8.27; Al 0.00 4.96 -7.06; Al 2.02 -1.66 -8.24; Al -2.02 -1.66 -8.24; Ni -2.03 2.45 8.24; Ni 2.03 2.45 8.24; Ni -2.02 -2.51 8.24; Ni 2.02 -2.51 8.24; Al 2.02 3.30 -8.24; Al -2.02 3.30 -8.24; Ni 0.00 -0.87 -9.36; Al 0.00 1.64 -9.31; Ni 0.00 0.83 9.45; Al 0.00 -1.66 9.42; Al 0.00 -3.32 -9.31; Al 0.00 3.30 9.42; Ni 0.00 4.09 -9.36; Ni 4.05 -0.87 -9.36; Ni -4.05 -0.87 -9.36; Al 6.08 -0.02 8.27; Al -6.08 -0.02 8.27; Al 4.05 1.64 -9.31; Al -4.05 1.64 -9.31; Ni 6.07 0.81 -8.27; Ni -6.07 0.81 -8.27; Ni 0.00 -4.13 9.45; Ni 4.05 0.83 9.45; Ni -4.05 0.83 9.45; Al 4.05 -1.66 9.42; Al -4.05 -1.66 9.42; Al -2.03 0.00 -10.62; Al 2.03 0.00 -10.62; Ni 2.02 -0.83 10.60; Ni -2.03 -0.83 10.60; Al 2.03 1.65 10.61; Al -2.03 1.65 10.61; Ni 2.02 -2.48 -10.62; Ni -2.03 -2.48 -10.62; Ni -2.03 2.48 -10.62; Ni 2.03 2.48 -10.62; Al 2.02 -3.31 10.61; Al -2.03 -3.31 10.61; Al 0.00 -0.01 11.77; Ni 0.00 -0.87 -11.88; Ni 0.00 -2.47 11.75; Ni 0.00 2.49 11.75; Al 0.00 1.64 -11.93; Al 6.07 0.00 -10.62; Al -6.08 0.00 -10.62; Ni 6.07 -0.83 10.60; Ni -6.08 -0.83 10.60; Al 0.00 -3.32 -11.93; Al 4.05 -0.01 11.77; Al -4.05 -0.01 11.77; Ni 0.00 4.09 -11.88; Ni 4.05 -0.87 -11.88; Ni -4.05 -0.87 -11.88; Ni -4.05 -2.48 11.75; Ni 4.05 -2.48 11.75; Al 4.05 1.64 -11.93; Al -4.05 1.64 -11.93; Al 0.00 4.95 11.77; Ni -2.03 0.81 -12.97; Ni 2.03 0.81 -12.97; Al 2.02 -1.66 12.95; Al -2.03 -1.66 12.95; Al 2.02 3.30 12.95; Al -2.02 3.30 12.95; Ni 6.07 0.81 -12.97; Ni -6.07 0.81 -12.97"}, "run_times": ["relaxations with the learned potential PET-MAD, which propose the guest's sites, 3 runs (128 to 176 atoms): 36 to 140 s each on 16 vCPUs (AMD EPYC, Intel Xeon).", "r²SCAN relaxation, 9 runs (128 to 176 atoms): 86 to 403 s each on 8 vCPUs (AMD EPYC).", "r²SCAN single point, with a search for lower electronic states, in the DFT code, 7 runs (128 to 176 atoms): 30 to 87 s each on one H200.", "r²SCAN single point, with a search for lower electronic states, in the DFT code, 3 runs (128 to 176 atoms): 33 to 53 s each on one H100.", "PBEsol stresses of the perfect crystal, for its lattice, in the DFT code (2 atoms): 5 s on 16 vCPUs (AMD EPYC).", "PBEsol single point, with a search for lower electronic states, in the DFT code, 2 runs (128 to 176 atoms): 19 to 35 s each on one H100.", "PBEsol single point, with a search for lower electronic states, in the DFT code, 3 runs (128 to 176 atoms): 56 to 456 s each on 16 vCPUs (AMD EPYC).", "RPBE stresses of the perfect crystal, for its lattice, in the DFT code (2 atoms): 7 s on 16 vCPUs (AMD EPYC).", "RPBE single point, with a search for lower electronic states, in the DFT code, 2 runs (128 to 176 atoms): 23 to 29 s each on one H200.", "RPBE single point, with a search for lower electronic states, in the DFT code, 3 runs (128 to 176 atoms): 88 to 394 s each on 16 vCPUs (AMD EPYC).", "PBEsol single point, with a search for lower electronic states, in the DFT code (176 atoms): 21 s on one H200.", "RPBE single point, with a search for lower electronic states, in the DFT code (176 atoms): 23 s on one H100.", "r²SCAN relaxation, 3 runs (176 atoms): 13 to 25 s each on one H200.", "r²SCAN relaxation (176 atoms): 13 s on one H100."]}